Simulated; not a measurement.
{"formula": "Pr7Ni3", "space_group": "P6_3mc", "property": "plasma frequency and Fermi velocity", "method": {"name": "r²SCAN", "program": "Our DFT code and BoltzTraP2 26.3.1", "known_error": "In our tests on 28 metals, its plasma frequencies missed the measured ones by 13% in the median and were mostly too high, most of all in the magnets Fe and FeSn, at 1.7 and 2.6 times the measured."}, "notes": ["BoltzTraP2 interpolated the bands from 112 irreducible k-points. The sums over the Fermi surface are at 300 K, without spin–orbit coupling. The plasma frequency is Drude's, unscreened. All electrons are taken to have one mean free path λ, which isn't calculated. Correlations that make electrons heavier are left out.", "The remaining notes are on the crystal's structure and ground state.", "Pr is calculated as trivalent, with its 4f electrons held in the core, so their moment and levels are left out. Its PAW file is pslibrary's, regenerated with an added f projector that was set by agreement with VASP."], "structure": {"cell": {"a": 9.96, "c": 6.453}, "sites": [["Pr", "2b", "1/3", "2/3", 0], ["Pr", "6c", 0.126, 0.874, 0.219], ["Pr", "6c", 0.4621, 0.5379, 0.5332], ["Ni", "6c", 0.1886, 0.8114, 0.7716]], "relaxed_in": "r²SCAN", "starting_structure": "a calculated one from the Materials Project"}, "values": {"plasma_frequency_eV": 1.81, "rms_fermi_velocity_1e5_m_per_s": 1.9, "resistivity_times_mean_free_path_1e-16_ohm_m2": 30.4, "lowest_plasma_frequency_eV": 1.7, "highest_plasma_frequency_eV": 2.02, "resistivity_times_mean_free_path_along_best_axis_1e-16_ohm_m2": 24.8, "resistivity_times_mean_free_path_along_worst_axis_1e-16_ohm_m2": 34.3}, "ground_state": {"method": "r²SCAN", "program": "our DFT code", "energy_above_hull_meV_per_atom": 6, "magnetic_order_without_4f_moments": "none"}, "notes_on_the_results": {"notes": ["The plasma frequency is 1.70 eV in the ab plane and 2.02 along c, with a root mean square of 1.81. On their own k-mesh, these sums have 0.97 states per eV and atom at the Fermi level.", "The resistivity times λ is 34.3 × 10⁻¹⁶ Ω m² in the ab plane and 24.8 along c, with a harmonic mean of 30.4."]}, "run_times": {"this_property": ["Our DFT code, r²SCAN single point with band energies, 5 runs (20 atoms, 96 k-points): from 21 s (bands at 20 k-points) to 2.4 min (bands at 320 k-points) on 16 vCPUs (AMD EPYC), summing to 6.1 min.", "BoltzTraP2, band interpolation and Boltzmann transport, 3 runs (20 atoms): from 4 s (14 bands, 20 irreducible k-points) to 4 s (15 bands, 112 irreducible k-points) on 4 vCPUs (AMD EPYC), summing to 12 s.", "Together these used 98 vCPU-minutes."]}}